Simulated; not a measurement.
{"formula": "LiCr2P3O10", "space_group": "P2_1/m", "property": "electric field gradients and quadrupole couplings", "method": {"name": "r²SCAN+U (U = 1 eV on Cr)", "program": "dft", "known_error": "In our tests on 74 crystals, none a known magnet or with a U, 83 quadrupole couplings lay typically 10% from the measured ones, but small ones can be far off, and in four salts with nearly degenerate d orbitals Fe's Mössbauer splittings were mostly 1.6 to 3 times too large."}, "notes": ["The gradients are for atoms at rest. Vzz is the tensor's principal value of largest size. A coupling is the size of eQVzz/h, for the isotope's tabulated quadrupole moment Q (Stone, IAEA, INDC(NDS)-0833, 2021). A site's number counts its element's sites in the structure's order.", "The gradients are those of the magnetic state, whose order, uneven filling of the orbitals or slight distortion can give a site a gradient or an asymmetry that the structure's symmetry forbids. Where it makes a site's atoms differ, the largest is given. An NQR line leaves out the hyperfine field of that order, which would split it.", "The remaining notes are on the crystal's structure and ground state.", "In our tests on oxides, the gap in r²SCAN with a U missed measured ones by 0.5 eV on average, and was about as often too wide as too narrow.", "r²SCAN+U can choose the wrong magnetic order, or give one to a crystal that really has none."], "caution": "Some of these results are doubtful; see the notes after them.", "structure": {"cell": {"a": 4.687, "b": 8.484, "c": 9.399, "beta": 102.49}, "sites": [["Li", "2a", 0, 0, 0], ["Cr", "4f", 0.0384, 0.0646, 0.3321], ["P", "2e", 0.3266, 0.25, 0.8247], ["P", "2e", 0.4691, 0.25, 0.1345], ["P", "2e", 0.5807, 0.25, 0.5502], ["O", "2e", 0.2762, 0.25, 0.4488], ["O", "2e", 0.5346, 0.25, 0.7151], ["O", "2e", 0.5616, 0.25, 0.9746], ["O", "2e", 0.7733, 0.25, 0.2375], ["O", "4f", 0.1521, 0.1003, 0.8154], ["O", "4f", 0.2529, 0.6014, 0.4659], ["O", "4f", 0.3012, 0.1007, 0.1433]], "relaxed_in": "r²SCAN+U (U = 1 eV on Cr)", "starting_structure": "a calculated one from the Materials Project"}, "values": {"sites": {"Li": {"Vzz_1e21_V_per_m2": -0.31, "asymmetry": 0.81, "Vzz_axis": "towards a neighbouring O", "isotope": "7Li", "quadrupole_coupling_size_MHz": 0.301, "highest_NQR_line_MHz": 0.166}, "Cr": {"Vzz_1e21_V_per_m2": -5.63, "asymmetry": 0.23, "isotope": "53Cr", "quadrupole_coupling_size_MHz": 20.4, "highest_NQR_line_MHz": 10.3}, "P1": {"Vzz_1e21_V_per_m2": -5.5, "asymmetry": 0.53}, "P2": {"Vzz_1e21_V_per_m2": 6.93, "asymmetry": 0.44}, "P3": {"Vzz_1e21_V_per_m2": 6.96, "asymmetry": 0.25}, "O1": {"Vzz_1e21_V_per_m2": 9.46, "asymmetry": 0.4, "isotope": "17O", "quadrupole_coupling_size_MHz": 5.85, "highest_NQR_line_MHz": 1.71}, "O2": {"Vzz_1e21_V_per_m2": 15.0, "asymmetry": 0.21, "isotope": "17O", "quadrupole_coupling_size_MHz": 9.28, "highest_NQR_line_MHz": 2.76}, "O3": {"Vzz_1e21_V_per_m2": 12.1, "asymmetry": 0.75, "isotope": "17O", "quadrupole_coupling_size_MHz": 7.51, "highest_NQR_line_MHz": 2.07}, "O4": {"Vzz_1e21_V_per_m2": 9.37, "asymmetry": 0.48, "isotope": "17O", "quadrupole_coupling_size_MHz": 5.8, "highest_NQR_line_MHz": 1.67}, "O5": {"Vzz_1e21_V_per_m2": 9.44, "asymmetry": 0.5, "isotope": "17O", "quadrupole_coupling_size_MHz": 5.84, "highest_NQR_line_MHz": 1.68}, "O6": {"Vzz_1e21_V_per_m2": 9.62, "asymmetry": 0.43, "isotope": "17O", "quadrupole_coupling_size_MHz": 5.95, "highest_NQR_line_MHz": 1.73}, "O7": {"Vzz_1e21_V_per_m2": 8.24, "asymmetry": 0.34, "isotope": "17O", "quadrupole_coupling_size_MHz": 5.1, "highest_NQR_line_MHz": 1.5}}}, "ground_state": {"method": "r²SCAN+U", "program": "dft", "energy_above_hull_meV_per_atom": 64, "magnetic_order": "antiferromagnetic"}, "notes_on_the_results": {"notes": ["Where the asymmetry is near 1, Vzz's sign and axis say little.", "The remaining notes are on the crystal's structure and ground state.", "The electrons with a U may settle in several states, and this is the lowest that a search found in this cell."]}, "run_times": {"this_property": ["r²SCAN+U single point with electric field gradients (32 atoms, 112 k-points, spin-polarised): 2.1 min on 16 vCPUs (Intel Xeon)."]}}